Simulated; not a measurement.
{"formula": "Ca8Al2Bi", "space_group": "Immm", "property": "magnetic moments under pressure", "method": {"name": "r²SCAN, from cells of slightly less and more volume with the shape and atoms relaxed, at 0 K", "program": "dft", "known_error": "In our tests of r²SCAN on three strongly magnetic metals, the net moment's fall with pressure was within 12% of the measured one in two of them, but three times too small in YFe₂, and in 29 crystals whose d ln m/d ln V was 1 or more, another meta-GGA found no magnetic order in half, and typically differed by a factor of two in the rest."}, "notes": ["The values leave out spin–orbit coupling."], "caution": "Some of these results are doubtful; see the notes after them.", "values": {"log_moment_slope_with_log_volume": null, "hydrostatic_bulk_modulus_GPa": null}, "structure": {"cell": {"a": 5.261, "b": 8.494, "c": 15.812}, "sites": [["Ca", "4g", 0, 0.3116, 0], ["Ca", "4i", 0, 0, 0.1545], ["Ca", "8l", 0, 0.2176, 0.3398], ["Al", "4j", 0.5, 0, 0.3112], ["Bi", "2b", 0, 0.5, 0.5]], "relaxed_in": "r²SCAN", "starting_structure": "a calculated one from the Alexandria database"}, "ground_state": {"method": "r²SCAN", "program": "dft", "energy_above_hull_meV_per_atom": 112, "magnetic_order": "ferromagnetic", "kind_of_order_is_decided_in_this_method": false}, "notes_on_the_results": {"notes": ["Under pressure the cell's shape doesn't follow smoothly, so the numbers that follow may be far off, and don't count as results. With 2% less and more volume (steps of 0.02 in ln V), and the shape and atoms relaxed, in the same magnetic order, the pressure changes by +1.18 and −0.71 GPa, which is a bulk modulus of 47.2 GPa. Each 1% of volume changes a by 0.95%, b by −0.72% and c by 0.77%. The integral of the spin density's size, which is 0.17 μB per atom, changes by +22.30% when squeezed and by −26.59% when stretched, so d ln m/d ln V is −12.22. The net moment changes by +0.315 and −0.412 μB per formula unit.", "Its elastic constants didn't settle whether the structure is mechanically stable, and these results are for it with its symmetry kept.", "The remaining notes are on the crystal's structure and ground state.", "The magnetic order is undecided, since the lowest states are too close to rank with confidence. DFT often gives a metal weak moments that the real one lacks, so this one's may not be real."]}, "run_times": {"this_property": ["r²SCAN relaxation in a fixed cell, 8 runs (11 atoms, 240 k-points, spin-polarised): from 57 s (2 steps) to 1.8 min (4 steps) on 16 vCPUs (Intel Xeon), summing to 11 min."]}}